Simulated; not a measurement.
{"formula": "Ag2HgSiTeSe3", "space_group": "Cm", "property": "lattice thermal conductivity", "of": {"temperature_K": 600}, "method": {"name": "the phonons' Boltzmann equation by relaxation times, with three-phonon and isotope scattering, and wave-like tunnelling between branches, on forces from r²SCAN+rVV10", "program": "The DFT code and phono3py 4.13, with our own scripts for the force constants", "known_error": "In our tests near 300 K, some in PBEsol, crystals that were too anharmonic for this method or had imaginary modes came out at 0.3 to 4 times the measured value."}, "notes": ["Te and Se are ordered here on sites with like surroundings, over which a real sample may mix them at random. The conductivity is the ordered model's. Scattering by disorder is left out, so the disordered alloy's may be several times lower, above all where it mixes unlike masses.", "Wavevectors q are in the reciprocal axes of the conventional cell.", "The values leave out spin–orbit coupling.", "The remaining notes are on the crystal's structure and ground state.", "r²SCAN+rVV10 puts Cu's and Ag's filled d levels too high, so such a compound's gap is typically 0.6 to 1.1 eV too narrow, and can close."], "caution": "Some of these results are doubtful; see the notes after them.", "values": {"conductivity_W_per_m_K": null}, "structure": {"cell": {"a": 8.509, "b": 8.251, "c": 7.282, "beta": 124.3}, "sites": [["Ag", "4b", 0, 0.2202, 0], ["Hg", "2a", 0.4348, 0, 0.4897], ["Si", "2a", 0.9454, 0, 0.4789], ["Te", "2a", 0.3035, 0, 0.7594], ["Se", "2a", 0.828, 0, 0.6915], ["Se", "4b", 0.3619, 0.2784, 0.2511]], "relaxed_in": "r²SCAN+rVV10", "starting_structure": "a calculated one from the Open Quantum Materials Database"}, "ground_state": {"method": "r²SCAN+rVV10", "program": "dft", "energy_above_hull_meV_per_atom": 51, "magnetic_order": "none"}, "notes_on_the_results": {"notes": ["The conductivity isn't settled, since the fitted force constants give imaginary phonons, among them one of 6i cm⁻¹ at q = (1/2, 1/2, 1/2) (in the Brillouin zone of Cm), with 49% of its kinetic energy on Ag, 26% on Hg, 13% on Se and 12% on Te, which may be the fit's error or a real instability.", "With the imaginary modes simply left out, phono3py gives 0.34 W/(m K) at 600 K, as a mean over directions, with principal values from 0.29 to 0.39. That is by relaxation times and tunnelling, and without four-phonon scattering. It may be far off, and counts as no value. In our test in DFT, five real crystals with modes of up to 110i cm⁻¹ came out at 0.3 to 1.9 times their measured conductivities.", "Its harmonic spectrum, by frozen waves, leaves it unsettled whether any mode is imaginary. The lowest came out at 3i cm⁻¹ at q = (1/2, 1/2, 1/2).", "The remaining notes are on the crystal's structure and ground state.", "The crystal's relaxation moved far from the starting structure."]}, "run_times": {"this_property": ["Drawing of randomly displaced supercells: 1 s on 4 vCPUs (AMD EPYC).", "r²SCAN+rVV10 single point, 182 runs: from 19 s (32 atoms, 18 k-points) to 98 s (40 atoms, 60 k-points) on 16 vCPUs (AMD EPYC), summing to 1.8 h.", "phono3py, harmonic phonons, after a fit of force constants to given forces (8 atoms, 1,458 q-points): 56 s on 16 vCPUs (AMD EPYC).", "phono3py, phonon Boltzmann transport by relaxation times with three-phonon scattering, after a fit of force constants to given forces (8 atoms, 1,458 q-points): 3.5 min on 16 vCPUs (AMD EPYC).", "Together these used 31 vCPU-hours."]}}